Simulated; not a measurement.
{"formula": "Na4Tm3ScTe8", "space_group": "R-3m", "property": "refractive index and optical absorption", "method": {"name": "r²SCAN+rVV10 by independent particles, moved to HSE06's gap, without excitons, local fields, phonons or spin–orbit coupling", "program": "our DFT code", "known_error": "We have no test with 4f electrons held in the core, and in our tests on 54 other crystals with direct gaps over 1.2 eV, it missed the refractive index measured below the gap by 3% on average."}, "notes": ["If p, d or f levels of Te form a band edge, spin–orbit coupling mixes them, which can brighten a weak or forbidden transition, though not one that parity forbids, and can shrink the spread between polarisations. The 4f electrons of Tm are held in the core, so every transition from or to them is missing, and the real crystal can absorb light below these onsets.", "The onsets share the error of HSE06's gap. In our tests on six semiconductors with 4f electrons in the core, HSE06's gap was narrower than the measured one, mostly an edge of absorption, by 0.35 eV on average and by up to 0.6.", "The remaining notes are on the crystal's structure and ground state.", "Tm is calculated as trivalent, with its 4f electrons held in the core, so their moment and levels are left out. Its PAW file is pslibrary's, regenerated with an added f projector that was set by agreement with VASP.", "Tm's empty 4f level may really lie below the conduction band, and narrow the gap.", "The gap in r²SCAN+rVV10 is typically 20 to 30% too narrow, by our tests.", "With spin–orbit coupling a gap in r²SCAN+rVV10 is usually too narrow, so it needn't be nearer the real one than the gap without.", "The ground state's values with spin–orbit coupling are our DFT code's without it, plus the changes that VASP finds in r²SCAN, since our DFT code can't add it with our PAW files that hold 4f electrons in the core."], "caution": "Some of these results are doubtful; see the notes after them.", "values": {"refractive_index_at_long_wavelengths": 2.65, "electronic_permittivity": 7.03, "refractive_index_at_589_nm": 3.04, "refractive_index_at_589_nm_by_polarisation": {"across c": 3.16, "along c": 2.77}, "birefringence_at_long_wavelengths": 0.198, "birefringence_at_589_nm": 0.398, "abbe_number": null, "onset_of_direct_absorption_at_1_per_μm_eV": 2.13, "onset_above_band_gap_eV": 0.42, "onset_of_direct_absorption_at_10_per_μm_eV": 2.75, "direct_absorption_at_589_nm_per_μm": 0.89, "efficiency_of_an_ideal_solar_cell_0.5_μm_thick_by_direct_absorption_percent": 16.7}, "structure": {"cell": {"a": 8.621, "c": 22.245}, "sites": [["Na", "3a", 0, 0, 0], ["Na", "9e", 0.5, 0, 0], ["Tm", "9d", 0.5, 0, 0.5], ["Sc", "3b", 0, 0, 0.5], ["Te", "6c", 0, 0, 0.2444], ["Te", "18h", 0.1633, 0.8367, 0.5762]], "relaxed_in": "r²SCAN+rVV10", "starting_structure": "a calculated one from the Alexandria database"}, "ground_state": {"method": "r²SCAN+rVV10", "program": "our DFT code", "energy_above_hull_meV_per_atom": 3, "magnetic_order_without_4f_moments": "none"}, "notes_on_the_results": {"notes": ["Every transition is moved up by 0.40 eV, which makes the least direct gap 1.70 eV, as in HSE06. That is also its band gap. The calculated cell is nearly 4 copies of a smaller one, whose bands it folds together, so the least direct gap here may be an indirect gap of that smaller cell.", "The transition across r²SCAN+rVV10's least direct gap, at Γ in this cell's folded zone, is weak: its Kane energy 2|p|²/m is 0.06 eV, as a mean over polarisations (0.08 across c and 0.00 along c). Several states lie at each end, and the Kane energy is summed over those at one end. The first transition at that point whose mean Kane energy is 1 eV or more lies 0.91 eV higher.", "Direct absorption that is under 1 per μm, but can still matter in a thick piece, begins at the least direct gap of 1.70 eV.", "Some polarisation reaches 1 per μm at 2.08 eV, and at 2.60 eV all of them do, a spread of 0.53 eV. By axis, it is first reached at 2.08 eV across c and 2.60 eV along c.", "Up to 9 eV, the mean ε₂, smoothed by 0.1 eV, has peaks of 11 at 3.1 eV and 9.7 at 5.6 eV.", "Light of 589 nm lies above the direct gap, so the index there is the real part of a complex one, which we haven't tested and which can change fast with the wavelength. The mean index rises by 0.4713 from 656 to 486 nm, for an Abbe number of 4.3, which doesn't count, since the crystal absorbs at or near those wavelengths.", "Sunlight (AM1.5G) offers 22.4 mA/cm² above the band gap of 1.70 eV, of which a film 500 nm thick on a mirror, with no reflection at its front, absorbs 13.0. With only the radiative loss of a perfect absorber with that gap, a film's efficiency would be 16.7%.", "Spin–orbit coupling, which is left out, narrows the band gap by an estimated 0.32 eV, and may move the onsets by as much. The absorption at 589 nm could then be much stronger. A solar cell's efficiency could be far from this one.", "The remaining notes are on the crystal's structure and ground state.", "The ground state's band edges weren't searched for again with spin–orbit coupling, so its gap with that may be too wide."]}, "run_times": {"this_property": ["Our DFT code, HSE06 single point with band energies (16 atoms, 50 k-points, bands at 2 k-points): 4.2 min on 16 vCPUs (Intel Xeon).", "Our DFT code, r²SCAN+rVV10 single point with independent-particle optics (16 atoms, 50 k-points, 208 bands, k·p interpolation between the k-points): 57 s on 4 vCPUs (AMD EPYC).", "Our DFT code, r²SCAN+rVV10 single point with independent-particle optics (16 atoms, 50 k-points, 1 k-point for the optics, 46 empty bands): 31 s on 4 vCPUs (AMD EPYC).", "Together these used 72 vCPU-minutes."]}}